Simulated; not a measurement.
{"title": "A matched pair for the selective deposition of HfO₂: Hf(MeCp)₂Me(OMe), with no inhibitor, on Cu(111) and on chlorinated cristobalite", "precursor": "Hf(MeCp)₂Me(OMe) [methoxo(methyl)bis(methylcyclopentadienyl)hafnium]", "series": ["Selective deposition: each precursor, with no inhibitor, on two surfaces. The first is bare Cu(111), and the second is α-cristobalite SiO₂(101) with 4.9 Cl per nm²", "Selective deposition: Hf(MeCp)₂Me(OMe) [methoxo(methyl)bis(methylcyclopentadienyl)hafnium], with no inhibitor, on two surfaces. The first is bare Cu(111), and the second is each member in turn"], "method": "Plane-wave PAW DFT, on periodic slabs. Learned potentials quenched any glass and proposed the poses and paths, and r²SCAN+rVV10 refined the lowest, so it gives the structures, bond lengths and charges. The other functionals' energies are single points on those structures, with hybrids only where the slab has a gap. A lower pose or path may exist, and only a few sorts of first reaction were searched.", "known_errors": "Such calculations failed our test of whether they predict a measured selectivity. A kinetic rule, which we fixed beforehand, turned their energies into a call of growth on one surface, on the other, or with no selectivity. It was right for 22 of 50 published cases (44%), where always saying “no selectivity” is right for 25. Of the 25 selective cases it got 6 and had 3 backwards, and it called 9 of the other 25 selective. Where all the functionals agreed it was right for 19 of 38. On 24 further cases it got 11, as does that same guess. This tests the slabs, the energies and that rule together, and says nothing of any one energy's accuracy. The simpler comparisons of rates that are given here weren't tested themselves, and neither they nor the methods' agreement should be read as a forecast of whether or where a film grows. Each surface is one small, ideal patch, which is taken to stay as it is. A rate is that of the most reactive site that was found, however scarce, so a face with few such sites can seem as reactive as one with many. Steps, grain boundaries, dirt, later reactions, the precursor's decomposition in the gas and the growth of nuclei are left out, so a ratio of first steps' rates isn't a film's selectivity. This method's transition states missed our check against measurements: r²SCAN+rVV10 put 18 of 19, mostly of small molecules on silicon and metals, lower against the gas than experiments do, and was off by 0.38 eV on average (76% of their mean size, or 3.7 decades in a rate at 250 °C), and rev-vdW-DF2 by 0.30 eV (59%). A second check judged r²SCAN+rVV10's mean errors by pass marks that we fixed beforehand. Its measurements are mostly of small molecules, and its desorptions mostly of weakly bound ones, near 200 K. The 55 free-energy barriers to desorption from metals were 22% off, mostly too high, which passes, but is no better than guessing one value for all (rev-vdW-DF2 was 30% off, mostly too low, and misses). Without Au and Ag r²SCAN+rVV10's error is 32%, which would miss. The 31 on bare oxides and graphite were 18% off, which passes (rev-vdW-DF2 was 29% off, and misses). The 20 prefactors of desorption were 1.5 decades off, mostly too high, which only just passes, but is no better than guessing one value for all. The 16 free-energy barriers to a first reaction on metals were 26% off, mostly too low, which misses (rev-vdW-DF2 was 26% off, mostly too low, and misses). The 14 free-energy barriers to a layer's decomposition on metals were 51% off, mostly too high, which misses, and is no better than guessing one value for all (rev-vdW-DF2 was 50% off, and misses). The worst was four times too high, in a perfect layer that left its fragments no free site, and 3 more layers gave no value. The 10 chances that a precursor reacts at a collision were 4.2 decades off, too high in 8, which misses, and is no better than guessing one value for all (rev-vdW-DF2 was 4.0 decades off, too high in 8, and misses). About half of those references are our estimates from the dose that saturates a face, whereas the calculation is for its best site. The 12 chances that H₂ or CH₄ reacts at a collision with a metal were 1.6 decades off, too high in 12, which passes (rev-vdW-DF2 was 1.0 decades off, too high in 10, and passes). The 43 full layers' densities were 27% off, which misses. On metals the outcome was right for 42 of 43 molecules that react on heating, and 18 of 27 that leave whole, which misses. Another 5 of its slowest cases hadn't ended. No rate was checked for a precursor of Mo, Ru or Hf, on a native oxide, or for any precursor on a layer.", "definitions": "Energies are electronic ones, in eV, with no zero-point term. A binding energy, a top and a reaction energy count from the surface and the molecule apart, and are negative where they lie lower. A reaction's top is its highest saddle, or what stands in for one, and its products may lie higher still. Its barrier is that top above the whole molecule's bound state, as it's given. No barrier was searched between that state and the gas or a path's start, so the desorption barrier is taken as the binding's size. A reaction's values are those of the site where its path was followed, and its product may lie lower at another. A table of the fastest reaction's rates takes each method's own fastest at each temperature. A star marks what is bound to the surface, and ·H a molecule or ligand that has taken up a hydrogen.", "rates": {"about": "Rates are by transition-state theory, from each named method's energies on r²SCAN+rVV10's structures, with a value for each temperature. The spread is the range of the methods' logarithms. rev-vdW-DF2 and optB88-vdW are close kin, so their agreement shows little. Gases are ideal, with their translation, rigid rotation, symmetry number and spin. Calculated vibrations are r²SCAN+rVV10's harmonic ones, of the whole molecule and of the surface's light atoms that it engages. A small imaginary one counts as real, and any under 50 cm⁻¹ is raised to that. Estimated vibrations come from a rule of ours, which turns a gas's rigid motions into soft vibrations and is fitted to calculated ones, so their prefactors are only typical ones. On 919 calculated states, most of them outside that fit, it misses the free energy's thermal part by 12% on average (about 13-fold in a rate at 280 °C), and by far more with bulky ligands, so it's shifted to match a like calculated state where there is one. Every site is taken to cover 0.2 nm², to match the calculated one, to ignore its neighbours and to trap each molecule that strikes it while it's empty. Desorption follows from that by detailed balance. “At once” marks a constant over kT/h, about 10¹³ s⁻¹, where this theory fails and no spread is given. A reaction's rate is how fast an unreacted site is converted for good, if that were its only reaction. A product can fall back until its by-product leaves, or until a further step uses it up, which is assumed to take a second. Only the time that a site spends unreacted is counted, so a rate can exceed that step's. An H atom that splits off an arriving molecule on a metal is assumed not to return. The rate includes the wait for a molecule, so it can't exceed the collisions, and methods that all reach that limit may still differ on the barrier. Tunnelling, other conformers and a weakly bound molecule's free gliding are left out, so the spread isn't the whole error. These are single steps on an ideal face, and not rates of growth.", "celsius": [150, 250, 350]}, "surfaces": {"Cu(111)": {"is": "bare Cu(111)", "work_function_eV": {"r²SCAN+rVV10": 4.94}}, "chlorinated cristobalite": {"is": "α-cristobalite SiO₂(101) with 4.9 Cl per nm²", "slab's_band_edges_from_the_vacuum_eV": {"r²SCAN+rVV10": {"highest_filled": -8.57, "lowest_empty": -1.79}, "HSE06-D3(BJ)": {"highest_filled": -9.26, "lowest_empty": -1.52}}}}, "precursor_on_the_clean_surfaces": {"Cu(111)": {"cell": "1.48 nm², 108 atoms before the gas, 3×3 k-points and 540 eV", "whole_molecule": {"held_by": "no bond or hydrogen bond, going by distances", "shortest_distances_Å": {"its H to the face's Cu": 1.98}, "bader_charge_of_the_bound_molecule_e": 0.03, "binding_energy_eV": {"r²SCAN+rVV10": -1.19, "rev-vdW-DF2": -0.87, "optB88-vdW": -1.08, "spread": "0.32 eV (27%)"}, "vibrations": "calculated", "desorption": {"log10_prefactor_per_second_at_250_C": 18.1, "log10_rate_constant_per_second": {"r²SCAN+rVV10": [4.6, 7.2, 9.0], "rev-vdW-DF2": [8.3, 10.2, 11.5], "optB88-vdW": [5.9, 8.3, 9.8], "spread": [3.7, 3.0, 2.5]}}}, "fastest_reaction_by_r²SCAN+rVV10_at_250_C": {"equation": "Hf(MeCp)₂Me(OMe) → C₁₄H₁₉HfO* + H*, by C–H scission", "doubts": ["Some of these results are doubtful; see the notes after them."], "sort": "scission of one of its C–H bonds", "lengths_at_its_top_Å": {"C–H, parting": 1.7}, "bader_charge_of_the_gas's_atoms_at_its_end_e": -0.62, "barrier_eV": {"r²SCAN+rVV10": 1.13, "rev-vdW-DF2": 1.34, "optB88-vdW": 1.42, "spread": "0.29 eV (26%)"}, "reaction_energy_eV": {"r²SCAN+rVV10": -1.23, "rev-vdW-DF2": -0.53, "optB88-vdW": -0.6, "spread": "0.70 eV (57%)"}, "vibrations": "calculated", "log10_prefactor_per_second_at_250_C": 10.9, "notes_on_the_results": {"doubts": ["By r²SCAN+rVV10 at 250 °C its H could return within a second, so its rate holds only if that H is carried off.", "Its reaction energy is that of a lower form of the product, to which no way was calculated."]}}, "log10_rate_of_the_fastest_reaction_per_site_per_second": {"r²SCAN+rVV10": [-1.3, -1.9, -2.1], "rev-vdW-DF2": [-7.6, -6.8, -6.2], "optB88-vdW": [-6.1, -5.6, -5.2], "spread": [6.3, 4.9, 4.1]}, "other_reactions": [{"equation": "Hf(MeCp)₂Me(OMe) → Hf(MeCp)₂(OMe)* + Me*", "doubts": ["Some of these results are doubtful; see the notes after them."], "r²SCAN+rVV10": {"reaction_energy_eV": -1.2}, "notes_on_the_results": {"doubts": ["Its top is a constrained structure, and no saddle.", "At 250 °C its product mostly falls back."]}}]}, "chlorinated cristobalite": {"cell": "1.63 nm², 104 atoms before the gas, 1×1 k-points and 540 eV", "whole_molecule": {"held_by": "no bond or hydrogen bond, going by distances", "shortest_distances_Å": {"its H to the face's Cl": 2.85}, "bader_charge_of_the_bound_molecule_e": 0.01, "binding_energy_eV": {"rev-vdW-DF2": -0.57, "optB88-vdW": -0.87, "HSE06-D3(BJ)": -0.75, "ωB97M-V": -0.75}, "vibrations": "calculated", "desorption": {"log10_rate_constant_per_second": {"r²SCAN+rVV10": [12.0, "at once", "at once"], "rev-vdW-DF2": [12.7, "at once", "at once"], "optB88-vdW": [9.2, 10.9, 12.1], "HSE06-D3(BJ)": [10.6, 12.1, 13.1], "ωB97M-V": [10.6, 12.1, 13.0], "spread": [3.5, null, null]}}}, "fastest_reaction_by_r²SCAN+rVV10_at_250_C": {"equation": "Cl* + Hf(MeCp)₂Me(OMe) → OMe* + Hf(MeCp)₂MeCl", "doubts": ["Some of these results are doubtful; see the notes after them."], "sort": "a swap of its OMe for the face's Cl", "lengths_at_its_top_Å": {"Cl–Si, parting": 2.05, "Hf–Cl, forming": 3.34, "O–Si, forming": 2.34}, "barrier_eV": {"r²SCAN+rVV10": 0.86, "rev-vdW-DF2": 0.91, "optB88-vdW": 0.87, "HSE06-D3(BJ)": 0.91, "ωB97M-V": 0.76, "spread": "0.15 eV (17%)"}, "reaction_energy_with_the_by_product_in_the_gas_eV": {"r²SCAN+rVV10": -0.75, "rev-vdW-DF2": -0.69, "optB88-vdW": -0.71, "HSE06-D3(BJ)": -0.78, "ωB97M-V": -0.8, "spread": "0.11 eV (15%)"}, "desorption_barrier_of_the_by_product_eV": {"r²SCAN+rVV10": 0.42, "rev-vdW-DF2": 0.38, "optB88-vdW": 0.61, "HSE06-D3(BJ)": 0.52, "ωB97M-V": 0.5, "spread": "0.23 eV (55%)"}, "vibrations": "calculated", "log10_prefactor_per_second_at_250_C": 10.2, "notes_on_the_results": {"doubts": ["An approximate top stands in for its transition state, so its rate is rough.", "Its saddle is DFT's version of a proposed path's top, and wasn't joined to the reactants and the product, so a higher one may lie on the way."]}}, "log10_rate_of_the_fastest_reaction_per_site_per_second": {"r²SCAN+rVV10": [-8.3, -7.6, -7.0], "rev-vdW-DF2": [-9.7, -8.7, -7.9], "optB88-vdW": [-5.7, -5.4, -5.2], "HSE06-D3(BJ)": [-7.7, -7.0, -6.6], "ωB97M-V": [-5.8, -5.5, -5.3], "spread": [4.0, 3.3, 2.7]}, "other_reactions": [{"equation": "Cl* + Hf(MeCp)₂Me(OMe) → Me* + Hf(MeCp)₂Cl(OMe)", "r²SCAN+rVV10": {"reaction_energy_with_the_by_product_in_the_gas_eV": -1.28}}]}}, "comparison": {"about": "These are calculated steps on ideal slabs, and no forecast of whether or where a film grows, even where the methods agree. A rule that we built on such steps called 22 of 50 published cases of selective deposition rightly (44%), where always saying “no selectivity” gets 25. What follows comes from the same states as the rates above. The precursor's uptake is how often an empty site gains it for at least a second. Where the bound molecule stays that long, every collision is assumed to count, less any that a calculated saddle before that state turns back. Otherwise it's the collisions times the chance of its likeliest reaction that leaves its central atom there. It has a range where a product can fall back or carry that atom off, or where the whole molecule, if it ignored its neighbours, would fill most sites but leaves within a second, as the further step that uses that state up takes a second or no time. Where r²SCAN+rVV10 has a by-product leave within that second, its calculated exit is the further step, and gives no range.", "at_250_C": "By r²SCAN+rVV10, on Cu(111) the precursor is taken up by reacting (Hf(MeCp)₂Me(OMe) → C₁₄H₁₉HfO* + H*, by C–H scission), at about 10^-2 s⁻¹, or at very roughly 10^3 s⁻¹ if the product of another path (Hf(MeCp)₂Me(OMe) → Hf(MeCp)₂(OMe)* + Me*), which can fall back, is used up at once. On Cu(111) that holds only if the H that it loses doesn't return. On chlorinated cristobalite the precursor soon desorbs, and has no reaction, as far as our few DFT runs show, that leaves its central atom there."}, "run_times": {"about": "Measured hours of all the calculations that this pair draws on, most of which other records share. A card is a GPU.", "programs": ["dft", "dft", "PET-MAD-S 1.6.0", "dft-python", "simple-dftd3 1.7"], "r²SCAN+rVV10": {"core_hours": 1815.28}, "rev-vdW-DF2": {"core_hours": 74.3}, "optB88-vdW": {"core_hours": 66.27}, "HSE06-D3(BJ)": {"core_hours": 26.63}, "ωB97M-V": {"core_hours": 90.72, "card_hours": 0.01}, "searches, and other runs": {"core_hours": 269.78, "card_hours": 0.1}}}